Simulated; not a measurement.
{"formula": "CaZrMn4Si4", "space_group": "P4/mmm", "property": "Bader charges", "method": {"name": "r²SCAN, with Bader's analysis of the density", "program": "our DFT code", "known_error": "In our tests on over 100 crystals, our DFT code's and VASP's mean charges of an element differed by 0.01 e in the median, and by about 0.3 e at most, in perchlorates, where our DFT code's match a calculation with all the electrons."}, "notes": ["Sites are numbered by element in the order of the structure's list, and are given only where an element's atoms differ by 0.05 e or more.", "A Bader charge is not an oxidation state: in a salt it's usually smaller, and in an alloy it also counts how the atoms share the space.", "Our own script averages the atoms' charges, and gives any maximum of the density on a bond between two like atoms of a non-metal or metalloid to those atoms.", "Electrons between the atoms, as in an electride, count as an atom's unless the density has a maximum there.", "The remaining notes are on the crystal's structure and ground state.", "r²SCAN can give a metal moments that are too large, or that the real one lacks, and can choose the wrong order."], "values": {"mean_charges_e": {"Ca": 1.35, "Zr": 1.62, "Mn": 0.15, "Si": -0.89}, "charges_of_unlike_sites_e": {"Si1": -0.96, "Si2": -0.83}, "mean_basin_volumes_Å3": {"Ca": 12.3, "Zr": 14.5, "Mn": 12.9, "Si": 18.6}}, "structure": {"cell": {"a": 3.817, "c": 10.493}, "sites": [["Ca", "1a", 0, 0, 0], ["Zr", "1d", 0.5, 0.5, 0.5], ["Mn", "4i", 0, 0.5, 0.2565], ["Si", "2g", 0, 0, 0.3884], ["Si", "2h", 0.5, 0.5, 0.1212]], "relaxed_in": "r²SCAN", "starting_structure": "a calculated one, made by putting other elements into a structure from the Materials Project or the Crystallography Open Database and relaxing it with the learned potential PET-OMat"}, "ground_state": {"method": "r²SCAN", "program": "our DFT code", "energy_above_hull_meV_per_atom": 44, "magnetic_order": "antiferromagnetic"}, "run_times": {"this_property": ["Our DFT code, r²SCAN single point with Bader charges (10 atoms, 588 k-points, spin-polarised): 32 s on 16 vCPUs (AMD EPYC)."]}}